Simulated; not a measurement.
{"formula": "CaCoO3", "space_group": "P-1", "property": "altermagnetism and spin splitting", "method": {"name": "r²SCAN+U (U = 2.3 eV on Co)", "program": "dft", "known_error": "Its classing of a given order agreed with a second analysis for all 137 antiferromagnets in our tests, so it is as sure as the calculated order and structure."}, "notes": ["These values belong to the calculated collinear order, which may well not be the real one, and another order would have others.", "The remaining notes are on the crystal's structure and ground state.", "In our tests on oxides, the gap in r²SCAN with a U missed measured ones by 0.5 eV on average, and was about as often too wide as too narrow.", "r²SCAN+U can choose the wrong magnetic order, or give one to a crystal that really has none."], "values": {"is_altermagnet": false, "largest_spin_moment_within_a_sphere_μB": 0.95}, "structure": {"cell": {"a": 4.842, "b": 5.177, "c": 5.26, "alpha": 117.68, "beta": 102.16, "gamma": 90.53}, "sites": [["Ca", "2i", 0.2172, 0.6735, 0.3493], ["Co", "1a", 0, 0, 0], ["Co", "1d", 0.5, 0, 0], ["O", "2i", 0.1986, 0.1097, 0.7969], ["O", "2i", 0.2073, 0.6861, 0.8866], ["O", "2i", 0.3354, 0.1903, 0.3112]], "relaxed_in": "r²SCAN+U (U = 2.3 eV on Co)", "starting_structure": "a calculated one from the Alexandria database"}, "ground_state": {"method": "r²SCAN+U", "program": "dft", "energy_above_hull_meV_per_atom": 100, "magnetic_order": "antiferromagnetic"}, "notes_on_the_results": {"notes": ["In the calculated order, spins are opposed in all of the Co1–Co2 pairs at 2.42 Å. An element's sites are numbered as they come in the structure. The real crystal's pattern can be another.", "It isn't an altermagnet, since a translation takes one spin's atoms to the other's, which makes the two spins' bands the same at every k-point. None of the orders that were searched is one."]}}